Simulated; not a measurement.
{"formula": "ZrNbMo", "space_group": "I4mm", "property": "electric field gradients and quadrupole couplings", "method": {"name": "r²SCAN", "program": "dft", "known_error": "In our tests on 74 crystals, 83 quadrupole couplings of various elements lay typically 10% from the measured ones, and within 25% four times in five, though small ones can be far off."}, "notes": ["The gradients are for atoms at rest. Vzz is the tensor's principal value of largest size. A coupling is the size of eQVzz/h, for the isotope's tabulated quadrupole moment Q (Stone, IAEA, INDC(NDS)-0833, 2021)."], "caution": "Some of these results are doubtful; see the notes after them.", "values": {"sites": {"Zr": {"Vzz_1e21_V_per_m2": -5.51, "asymmetry": 0.0, "isotope": "91Zr", "quadrupole_coupling_size_MHz": 23.4, "highest_NQR_line_MHz": 7.03}, "Nb": {"Vzz_1e21_V_per_m2": 4.98, "asymmetry": 0.0, "Vzz_axis": "along c", "isotope": "93Nb", "quadrupole_coupling_size_MHz": 38.5, "highest_NQR_line_MHz": 6.42}, "Mo": {"Vzz_1e21_V_per_m2": 3.51, "asymmetry": 0.0, "isotope": "95Mo", "quadrupole_coupling_size_MHz": 1.87, "highest_NQR_line_MHz": 0.561}}}, "structure": {"cell": {"a": 3.297, "c": 10.287}, "sites": [["Zr", "2a", 0, 0, 0], ["Nb", "2a", 0, 0, 0.3081], ["Mo", "2a", 0, 0, 0.6717]], "relaxed_in": "r²SCAN", "starting_structure": "a calculated one from the Alexandria database"}, "ground_state": {"method": "r²SCAN", "program": "dft", "energy_above_hull_meV_per_atom": 67, "magnetic_order": "none"}, "notes_on_the_results": {"notes": ["By Löwdin's projections, Nb's d orbitals hold 4.34 electrons, and dxy + dx²−y² − (dxz + dyz)/2 − dz² is 0.00, with z along the axis of Vzz. These counts move charge from anions to cations, so they compare only between sites with like neighbours, and to about 0.03 electron. A positive imbalance makes Vzz more positive, but uneven p orbitals, which aren't counted, often outweigh it.", "At Zr and Mo, a coarser mesh of k-points may change the gradient by up to a quarter, or by 0.04 × 10²¹ V/m² where it is small.", "The remaining notes are on the crystal's structure and ground state.", "Another structure of this formula, one built by analogy with a form of ZrVMo, in space group Imma, lies 51 meV per atom below the crystal."]}, "run_times": {"this_property": ["r²SCAN single point with electric field gradients (3 atoms, 18,432 k-points): 16 s on 16 vCPUs (AMD EPYC).", "r²SCAN single point with electric field gradients (3 atoms, 7,776 k-points): 25 s on 4 vCPUs (AMD EPYC).", "r²SCAN single point (3 atoms, 4,000 k-points): 16 s on 4 vCPUs (AMD EPYC).", "Together these used 7.0 vCPU-minutes."]}}